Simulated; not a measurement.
{"material": "Gd on InGaAs₂(001)", "family": "semiconductors under one contact", "design": {"semiconductor": "InGaAs2", "face": "(001)", "contact": "Gd"}, "name": "Gd on InGaAs₂(001)", "semiconductor": "InGaAs2", "semiconductor_face": "(001)", "contact": "Gd", "contact_structure": "hcp", "contact_space_group": "P6_3/mmc", "spin": "none, so any magnetic order is left out", "terminating_element": null, "segregated_element": null, "method": "Periodic cells of alternating semiconductor and contact, each with two interfaces and its own orientation of the contact, which takes the strain. The learned potential PET-MAD chose each cell's endings and arrangement. Our DFT code then relaxed all but the semiconductor's middle in r²SCAN (PAW, 480 eV). A barrier joins r²SCAN's Fermi level to the bulk's HSE06 band edges through the electrostatic potential in that middle, with spin–orbit coupling in the valence edge. It and the interface energy are means of the cell's two interfaces. The interface energy is against the bulk semiconductor and the strained contact, whose strain energy is the learned potential's, at the chemical potentials given, which are in the middle of any range that is left free, and against the pure element for any added atoms. That with no reservoir has each cell at the potentials that favour it least, of those that the two crystals allow with the difference between the two mixed elements held as given. A relaxation has settled once its forces are under 0.12 eV/Å and the next step promises under 0.03 eV, or once they are under 0.35 eV/Å and two steps have gained under 0.03 eV.", "check_against_measurements": {"summary": "The calculated electron barriers were compared with 84 published values, for cleanly laid metals and a few silicides on 16 semiconductors, and their difference between two semiconductors under one contact was 0.42 eV off (root mean square), or 0.38 eV without two partly finished cases. Diamond, SiC, GaN and ZnO were then set aside, as their barriers had been 0.6 to 1.2 eV off in separate checks of changing the contact, and on the other eleven it was 0.30 eV off, against 0.58 eV for predicting none, with barriers that were 0.16 eV too low on average, and nearly 0.4 eV on ZnS, ZnTe and CdTe. The difference between two contacts on one III–V crystal was worse than predicting none, and so was that between two nitrides or other such compounds on Si or Ge. On Ge, counting a later comparison, six of the seven contacts that were calculated under 0.35 eV measure 0.49 to 0.60. The ordered alloys, InAs, GaSb, AlSb, AlP, BP, BAs, BeTe, CdSe, the polar faces of CdS, compound contacts on any of these but Si and Ge, hole barriers, interface energies and the effect of changing the face are unchecked.", "properties": {"electron barrier": {"bar": "missed, with an error in a change of 0.42 eV, against a bar of 0.40 and 1.50 for predicting no change, once two partly finished cases are counted", "least_change_taken_as_resolved": "0.45 eV"}}, "failed": {"a barrier's change between two contacts on one III–V crystal": "an error in a change of 0.22 eV, against a bar of 0.40 and 0.17 for predicting no change", "a barrier's change between two nitrides or other such compounds on Si or Ge": "an error in a change of 0.36 eV, against a bar of 0.40 and 0.26 for predicting no change"}}, "known_limit": "Where our DFT code holds a lanthanide's 4f shell in the core, it uses pslibrary's PAW files with an added f projector. That projector was set by agreement with VASP, so a repeat in VASP isn't wholly independent.", "notes": ["arsenic's chemical potential is against its layers as r²SCAN relaxed them, which lie much further apart than in grey arsenic", "the 4f electrons of Gd are held in the core, as for a trivalent atom", "every interface is clean and at 0 K; the search lets the outer 3 to 4 Å of each crystal mix, which for a reactive metal can take up most or all of the contact, as that may be only 11 Å thick", "the search is short and can miss the lowest arrangement, and the barriers have no image lowering or band bending", "the k-mesh is shifted to leave out the zone's centre, so states at a band's very edge aren't sampled; a negative barrier means that the Fermi level lies in the band, and its size is rough", "VASP supplied the band edges' small steps from the k-mesh to the true extrema, and the spin–orbit shift", "the learned potential was given Y in place of Gd", "the two mixed elements' chemical potentials differ as the energies of formation of InAs and GaAs do, or as nearly as the contact allows", "InGaAs₂ is an ordered crystal, which stands for the alloy with equal parts"], "caution": "Some of these results are doubtful; see the notes after them.", "electron_barrier_eV": -0.25, "hole_barrier_eV": 0.77, "hse06_band_gap_eV": 0.52, "interface_energy_J_per_m2": -3.56, "interface_energy_with_no_reservoir_J_per_m2": -3.36, "values_are": "means over the cells", "cells_without_a_result": 0, "barrier_standard_error_eV": 0.09, "barrier_standard_error_is": "from these cells' scatter", "chemical_potentials_against_the_elements_eV": {"In": -0.36, "Ga": -0.49, "As": -0.36, "Gd": 0.0}, "cells": [{"contact_face": "(10-10)", "contact_strains_percent": [6.8, 3.5], "area_angstrom2": 69.0, "formula": "As37Ga16Gd29In16", "electron_barrier_eV": -0.15, "hole_barrier_eV": 0.67, "interface_energy_J_per_m2": -3.78, "rough_electron_barriers_at_the_semiconductors_upper_and_lower_faces_from_the_field_in_its_middle_eV": [-0.24, -0.06], "depth_of_the_deepest_atom_whose_bonding_differs_from_the_bulks_angstrom": 4.5, "k_mesh": [4, 2, 1], "largest_force_eV_per_angstrom": 0.109, "relaxation_settled": true, "thickest_mixed_layer_angstrom": 7.3, "contact_atoms": 29, "contact_atoms_over_3.6_angstrom_from_the_semiconductors": 1, "structure_from_the_learned_potential": {"lattice_angstrom": [[4.154, 4.154, 0.0], [-8.308, 8.308, 0.0], [1.017, 0.04, 37.598]], "species": ["Gd", "Gd", "As", "As", "Gd", "Gd", "As", "Gd", "As", "Gd", "As", "In", "As", "Gd", "Gd", "In", "In", "Gd", "As", "As", "As", "In", "Ga", "Ga", "Ga", "Ga", "As", "As", "As", "As", "In", "In", "In", "In", "As", "As", "As", "As", "Ga", "Ga", "Ga", "Ga", "As", "As", "As", "As", "In", "In", "In", "In", "As", "As", "As", "As", "Ga", "Ga", "Ga", "Ga", "As", "As", "As", "As", "In", "In", "In", "In", "As", "As", "As", "Gd", "Gd", "Gd", "Gd", "As", "Ga", "Ga", "Gd", "As", "As", "Ga", "Ga", "Gd", "Gd", "Gd", "Gd", "Gd", "As", "As", "Gd", "Gd", "Gd", "Gd", "Gd", "Gd", "Gd", "Gd", "Gd", "Gd"], "cartesian_positions_angstrom": [[-4.194, 5.072, -15.158], [-6.773, 9.268, -16.013], [-4.479, 11.144, -16.36], [0.745, 6.177, -15.226], [-1.081, 3.845, -15.31], [-3.222, 9.978, -13.987], [-4.995, 7.657, -14.375], [-0.058, 6.675, -12.464], [-2.342, 4.829, -12.87], [-5.724, 12.645, -13.997], [-7.744, 10.529, -13.733], [-7.436, 8.249, -11.922], [-1.958, 8.666, -11.903], [-4.169, 6.707, -11.723], [-0.63, 3.137, -11.323], [2.001, 1.83, -10.051], [2.052, 4.588, -11.031], [-1.9, 8.576, -9.116], [-3.931, 6.433, -8.826], [-4.111, 10.357, -8.689], [-0.499, 1.972, -8.681], [0.46, 6.18, -9.089], [0.368, 8.407, -7.38], [-4.305, 8.342, -7.224], [-0.131, -0.062, -7.315], [0.035, 4.115, -7.411], [-2.012, 8.335, -6.006], [-6.343, 8.291, -5.931], [2.02, 4.118, -5.909], [-1.925, 4.182, -5.892], [-2.077, 6.231, -4.323], [-6.231, 6.231, -4.323], [2.077, 2.077, -4.323], [2.077, 6.231, -4.323], [0.0, 6.231, -2.726], [-4.154, 6.231, -2.726], [-4.154, 10.385, -2.726], [0.0, 2.077, -2.726], [0.0, 8.308, -1.363], [-4.154, 8.308, -1.363], [0.0, 0.0, -1.363], [0.0, 4.154, -1.363], [-2.077, 8.308, 0.0], [-6.231, 8.308, 0.0], [2.077, 4.154, 0.0], [-2.077, 4.154, 0.0], [-2.077, 6.231, 1.597], [-6.231, 6.231, 1.597], [2.077, 2.077, 1.597], [2.077, 6.231, 1.597], [0.0, 6.231, 3.195], [-4.154, 6.231, 3.195], [-4.154, 10.385, 3.195], [0.0, 2.077, 3.195], [0.0, 8.308, 4.557], [-4.154, 8.308, 4.557], [0.0, 0.0, 4.557], [0.0, 4.154, 4.557], [-2.12, 8.253, 5.974], [-6.213, 8.382, 5.971], [2.104, 4.258, 5.961], [-2.085, 4.067, 5.904], [-1.584, 6.075, 7.499], [-2.083, 10.42, 7.454], [-6.186, 10.514, 7.55], [1.62, 6.265, 7.685], [-4.127, 5.985, 9.168], [0.168, 2.544, 9.536], [-3.874, 10.728, 9.538], [-2.233, 8.078, 9.889], [2.359, 4.49, 10.346], [-2.152, 4.157, 10.336], [-6.2, 8.991, 10.472], [-0.226, 6.311, 11.141], [-4.706, 5.567, 11.698], [-0.06, 2.98, 12.1], [-3.282, 10.506, 12.492], [-4.405, 7.92, 12.36], [-2.927, 4.61, 13.132], [2.279, 2.967, 13.119], [0.376, 0.758, 13.185], [1.486, 5.93, 13.438], [-1.789, 7.321, 13.404], [-5.326, 8.474, 15.028], [0.067, 3.132, 15.193], [-3.402, 4.767, 15.802], [-2.48, 9.836, 15.312], [-0.625, 5.969, 15.664], [-4.604, 11.889, 15.644], [-4.039, 10.176, 18.513], [1.751, 5.727, 17.18], [-2.049, 7.814, 17.285], [1.057, 1.833, 18.18], [-1.198, 4.659, 18.581], [-4.819, 6.557, 19.015], [2.703, 4.542, 20.135], [0.442, 7.133, 19.969], [-2.488, 8.203, 20.743]]}, "structure_relaxed_in_r2scan": {"lattice_angstrom": [[4.154, 4.154, 0.0], [-8.308, 8.308, 0.0], [0.875, -0.182, 37.617]], "species": ["Gd", "Gd", "As", "As", "Gd", "Gd", "As", "Gd", "As", "Gd", "As", "In", "As", "Gd", "Gd", "In", "In", "Gd", "As", "As", "As", "In", "Ga", "Ga", "Ga", "Ga", "As", "As", "As", "As", "In", "In", "In", "In", "As", "As", "As", "As", "Ga", "Ga", "Ga", "Ga", "As", "As", "As", "As", "In", "In", "In", "In", "As", "As", "As", "As", "Ga", "Ga", "Ga", "Ga", "As", "As", "As", "As", "In", "In", "In", "In", "As", "As", "As", "Gd", "Gd", "Gd", "Gd", "As", "Ga", "Ga", "Gd", "As", "As", "Ga", "Ga", "Gd", "Gd", "Gd", "Gd", "Gd", "As", "As", "Gd", "Gd", "Gd", "Gd", "Gd", "Gd", "Gd", "Gd", "Gd", "Gd"], "cartesian_positions_angstrom": [[-4.388, 4.95, -14.909], [-6.772, 9.242, -16.058], [-4.509, 11.14, -16.377], [0.718, 6.244, -15.309], [-1.134, 3.964, -15.408], [-3.341, 9.961, -14.048], [-5.034, 7.652, -14.332], [-0.005, 6.7, -12.464], [-2.294, 4.852, -12.819], [-5.727, 12.68, -14.018], [-7.781, 10.613, -13.829], [-7.3, 8.358, -12.112], [-1.929, 8.717, -11.949], [-4.121, 6.741, -11.715], [-0.514, 3.226, -11.325], [2.089, 1.835, -10.11], [2.232, 4.651, -10.966], [-1.914, 8.582, -9.105], [-3.947, 6.428, -8.806], [-4.102, 10.343, -8.627], [-0.478, 1.917, -8.7], [0.478, 6.226, -9.129], [0.349, 8.38, -7.336], [-4.304, 8.326, -7.193], [-0.127, -0.081, -7.282], [0.021, 4.154, -7.482], [-2.014, 8.324, -5.975], [-6.349, 8.304, -5.898], [2.001, 4.112, -5.912], [-1.906, 4.173, -5.884], [-2.077, 6.231, -4.323], [-6.231, 6.231, -4.323], [2.077, 2.077, -4.323], [2.077, 6.231, -4.323], [0.0, 6.231, -2.726], [-4.154, 6.231, -2.726], [-4.154, 10.385, -2.726], [0.0, 2.077, -2.726], [0.0, 8.308, -1.363], [-4.154, 8.308, -1.363], [0.0, 0.0, -1.363], [0.0, 4.154, -1.363], [-2.077, 8.308, 0.0], [-6.231, 8.308, 0.0], [2.077, 4.154, 0.0], [-2.077, 4.154, 0.0], [-2.077, 6.231, 1.597], [-6.231, 6.231, 1.597], [2.077, 2.077, 1.597], [2.077, 6.231, 1.597], [0.0, 6.231, 3.195], [-4.154, 6.231, 3.195], [-4.154, 10.385, 3.195], [0.0, 2.077, 3.195], [0.0, 8.308, 4.557], [-4.154, 8.308, 4.557], [0.0, 0.0, 4.557], [0.0, 4.154, 4.557], [-2.116, 8.254, 5.97], [-6.206, 8.388, 5.951], [2.095, 4.303, 5.951], [-2.083, 4.051, 5.876], [-1.584, 6.051, 7.468], [-2.077, 10.434, 7.456], [-6.167, 10.539, 7.513], [1.528, 6.306, 7.723], [-4.122, 5.99, 9.155], [0.238, 2.52, 9.454], [-3.885, 10.707, 9.522], [-2.223, 8.091, 9.812], [2.393, 4.483, 10.372], [-2.091, 4.162, 10.306], [-6.165, 8.928, 10.446], [-0.162, 6.274, 11.076], [-4.65, 5.519, 11.682], [0.09, 2.806, 12.005], [-3.222, 10.485, 12.506], [-4.333, 7.883, 12.341], [-2.9, 4.544, 13.135], [2.357, 2.855, 13.111], [0.289, 0.681, 13.16], [1.525, 5.889, 13.432], [-1.745, 7.222, 13.332], [-5.337, 8.509, 15.016], [0.126, 3.092, 15.168], [-3.478, 4.761, 15.859], [-2.402, 9.881, 15.446], [-0.577, 5.958, 15.625], [-4.579, 11.91, 15.816], [-4.266, 9.909, 18.529], [1.853, 5.869, 17.141], [-2.144, 7.673, 17.246], [0.991, 1.937, 18.212], [-0.924, 4.759, 18.518], [-5.324, 6.671, 18.633], [2.723, 4.523, 20.07], [0.633, 7.585, 19.762], [-2.616, 7.698, 20.674]]}}, {"contact_face": "(10-10)", "contact_strains_percent": [1.3, -1.8], "area_angstrom2": 103.5, "formula": "As55Ga25Gd44In24", "electron_barrier_eV": -0.43, "hole_barrier_eV": 0.95, "interface_energy_J_per_m2": -3.57, "rough_electron_barriers_at_the_semiconductors_upper_and_lower_faces_from_the_field_in_its_middle_eV": [-0.56, -0.3], "depth_of_the_deepest_atom_whose_bonding_differs_from_the_bulks_angstrom": 4.7, "k_mesh": [4, 2, 1], "largest_force_eV_per_angstrom": 0.045, "relaxation_settled": true, "thickest_mixed_layer_angstrom": 7.6, "contact_atoms": 44, "contact_atoms_over_3.6_angstrom_from_the_semiconductors": 0, "structure_from_the_learned_potential": {"lattice_angstrom": [[4.154, 8.308, 0.0], [-8.308, 8.308, 0.0], [1.018, -1.05, 37.707]], "species": ["As", "Gd", "Gd", "As", "Gd", "Gd", "Gd", "As", "As", "Gd", "Gd", "As", "Gd", "As", "In", "Gd", "In", "Gd", "Gd", "In", "Gd", "As", "As", "As", "Gd", "In", "As", "As", "As", "Gd", "Gd", "In", "In", "Ga", "Ga", "Ga", "Ga", "Ga", "Ga", "As", "As", "As", "As", "As", "As", "In", "In", "In", "In", "In", "In", "As", "As", "As", "As", "As", "As", "Ga", "Ga", "Ga", "Ga", "Ga", "Ga", "As", "As", "As", "As", "As", "As", "In", "In", "In", "In", "In", "In", "As", "As", "As", "As", "As", "As", "Ga", "Ga", "Ga", "Ga", "Ga", "Ga", "As", "As", "As", "As", "As", "As", "In", "In", "In", "In", "In", "In", "As", "As", "As", "As", "As", "As", "Gd", "Gd", "Gd", "Ga", "Ga", "Gd", "Gd", "Ga", "Gd", "Ga", "As", "Ga", "As", "As", "Gd", "Gd", "Gd", "Gd", "Gd", "As", "As", "Ga", "As", "Gd", "Gd", "Gd", "As", "Ga", "Gd", "Gd", "Gd", "Gd", "Gd", "Gd", "Gd", "Gd", "Gd", "Gd", "Gd", "Gd", "Gd", "Gd", "Gd"], "cartesian_positions_angstrom": [[0.185, 0.638, -16.103], [1.904, 7.542, -15.227], [-1.808, 12.53, -15.025], [-3.06, 2.931, -15.502], [-5.688, 10.394, -15.419], [-2.042, 5.368, -14.758], [-6.918, 7.467, -13.754], [-0.942, 7.939, -14.627], [0.872, 4.546, -15.001], [-0.488, 2.33, -13.663], [-5.301, 13.25, -13.046], [-3.683, 11.007, -13.587], [0.122, 10.248, -13.046], [2.365, 8.304, -12.494], [-4.731, 5.38, -12.368], [0.066, 6.598, -11.925], [-1.963, 4.207, -11.617], [-3.282, 8.306, -13.073], [-2.937, 11.276, -10.859], [1.064, 3.476, -10.984], [-7.834, 8.603, -10.623], [-3.336, 14.077, -11.284], [-1.317, 8.898, -11.054], [-5.121, 7.898, -11.012], [1.259, 9.294, -9.669], [-4.137, 3.989, -9.86], [-0.04, 6.35, -8.805], [-3.96, 10.149, -8.506], [-0.382, 2.297, -8.819], [-2.83, 6.963, -9.617], [-2.151, 14.46, -8.639], [-1.301, 10.501, -8.105], [2.756, 5.844, -9.553], [0.26, 13.382, -7.31], [-4.243, 8.04, -7.155], [-4.336, 12.446, -7.548], [-0.08, -0.033, -7.663], [0.014, 4.272, -7.345], [-0.091, 8.253, -7.162], [-1.996, 12.565, -6.152], [-6.403, 8.256, -5.989], [2.073, 4.138, -5.955], [2.106, 8.326, -6.019], [-2.045, 4.217, -5.959], [-2.154, 8.273, -5.824], [-2.077, 10.385, -4.323], [-2.077, 14.54, -4.323], [-6.231, 10.385, -4.323], [2.077, 6.231, -4.323], [2.077, 10.385, -4.323], [-2.077, 6.231, -4.323], [0.0, 10.385, -2.726], [-4.154, 6.231, -2.726], [-4.154, 10.385, -2.726], [-4.154, 14.54, -2.726], [0.0, 2.077, -2.726], [0.0, 6.231, -2.726], [0.0, 12.462, -1.363], [-4.154, 8.308, -1.363], [-4.154, 12.462, -1.363], [0.0, 0.0, -1.363], [0.0, 4.154, -1.363], [0.0, 8.308, -1.363], [-2.077, 12.462, 0.0], [-6.231, 8.308, 0.0], [2.077, 4.154, 0.0], [2.077, 8.308, 0.0], [-2.077, 4.154, 0.0], [-2.077, 8.308, 0.0], [-2.077, 10.385, 1.597], [-2.077, 14.54, 1.597], [-6.231, 10.385, 1.597], [2.077, 6.231, 1.597], [2.077, 10.385, 1.597], [-2.077, 6.231, 1.597], [0.0, 10.385, 3.195], [-4.154, 6.231, 3.195], [-4.154, 10.385, 3.195], [-4.154, 14.54, 3.195], [0.0, 2.077, 3.195], [0.0, 6.231, 3.195], [0.0, 12.462, 4.557], [-4.154, 8.308, 4.557], [-4.154, 12.462, 4.557], [0.0, 0.0, 4.557], [0.0, 4.154, 4.557], [0.0, 8.308, 4.557], [-2.09, 12.455, 5.999], [-6.235, 8.233, 5.98], [2.079, 3.96, 5.904], [2.08, 8.243, 5.914], [-2.071, 4.353, 5.905], [-2.076, 8.454, 5.964], [-2.093, 2.183, 7.227], [2.077, 6.038, 7.359], [-2.1, 6.464, 7.583], [-2.148, 14.488, 7.668], [-6.03, 10.23, 7.634], [-2.096, 10.458, 7.727], [-4.367, 14.341, 9.209], [0.196, 10.44, 9.092], [-0.05, 2.148, 9.014], [-4.231, 6.426, 9.328], [-4.079, 10.134, 9.537], [0.124, 6.135, 9.262], [2.148, 8.311, 9.623], [-2.055, 4.322, 9.887], [-6.358, 12.218, 10.449], [-1.116, 13.482, 11.224], [-3.238, 11.801, 11.273], [-4.259, 8.08, 11.819], [-3.742, 14.647, 11.965], [-0.755, 2.037, 11.401], [0.049, 10.339, 11.901], [0.055, 7.294, 11.582], [-3.054, 4.885, 12.476], [-6.956, 9.371, 12.455], [1.736, 5.738, 12.88], [-2.532, 10.145, 13.189], [-5.092, 11.506, 13.769], [-1.432, 7.266, 14.06], [2.548, 8.593, 13.544], [-1.029, 12.805, 14.324], [-0.501, 4.007, 13.514], [-4.162, 7.238, 14.885], [-3.651, 13.823, 14.679], [0.257, 9.585, 14.99], [0.56, 1.849, 14.871], [-6.712, 7.794, 15.839], [2.082, 6.117, 15.844], [-3.046, 9.666, 16.037], [-0.655, 5.296, 16.272], [-0.495, 11.381, 17.083], [-3.32, 5.892, 17.274], [-6.431, 11.196, 17.201], [-0.321, 8.213, 17.454], [-3.202, 12.879, 17.306], [2.483, 10.588, 16.794], [-5.146, 8.622, 19.004], [0.256, 5.286, 19.127], [-2.147, 10.303, 19.542], [-4.784, 15.581, 18.983], [-3.014, 3.427, 19.809], [-2.553, 6.818, 20.802], [-4.955, 12.151, 20.202], [0.626, 8.392, 20.751], [-1.75, 13.859, 20.371], [0.279, 2.045, 20.43]]}, "structure_relaxed_in_r2scan": {"lattice_angstrom": [[4.154, 8.308, 0.0], [-8.308, 8.308, 0.0], [0.975, -1.057, 37.754]], "species": ["As", "Gd", "Gd", "As", "Gd", "Gd", "Gd", "As", "As", "Gd", "Gd", "As", "Gd", "As", "In", "Gd", "In", "Gd", "Gd", "In", "Gd", "As", "As", "As", "Gd", "In", "As", "As", "As", "Gd", "Gd", "In", "In", "Ga", "Ga", "Ga", "Ga", "Ga", "Ga", "As", "As", "As", "As", "As", "As", "In", "In", "In", "In", "In", "In", "As", "As", "As", "As", "As", "As", "Ga", "Ga", "Ga", "Ga", "Ga", "Ga", "As", "As", "As", "As", "As", "As", "In", "In", "In", "In", "In", "In", "As", "As", "As", "As", "As", "As", "Ga", "Ga", "Ga", "Ga", "Ga", "Ga", "As", "As", "As", "As", "As", "As", "In", "In", "In", "In", "In", "In", "As", "As", "As", "As", "As", "As", "Gd", "Gd", "Gd", "Ga", "Ga", "Gd", "Gd", "Ga", "Gd", "Ga", "As", "Ga", "As", "As", "Gd", "Gd", "Gd", "Gd", "Gd", "As", "As", "Ga", "As", "Gd", "Gd", "Gd", "As", "Ga", "Gd", "Gd", "Gd", "Gd", "Gd", "Gd", "Gd", "Gd", "Gd", "Gd", "Gd", "Gd", "Gd", "Gd", "Gd"], "cartesian_positions_angstrom": [[0.138, 0.653, -16.144], [1.88, 7.55, -15.286], [-1.725, 12.576, -15.051], [-3.074, 2.969, -15.505], [-5.675, 10.413, -15.497], [-2.015, 5.364, -14.673], [-6.851, 7.505, -13.832], [-1.003, 8.015, -14.755], [0.839, 4.615, -15.034], [-0.436, 2.326, -13.669], [-5.312, 13.302, -13.063], [-3.615, 11.047, -13.65], [0.13, 10.252, -13.025], [2.358, 8.283, -12.54], [-4.673, 5.393, -12.346], [0.03, 6.589, -11.901], [-1.901, 4.152, -11.547], [-3.277, 8.343, -13.059], [-3.148, 11.284, -10.844], [1.166, 3.46, -10.972], [-7.806, 8.585, -10.633], [-3.272, 14.097, -11.328], [-1.315, 8.923, -10.99], [-5.076, 7.909, -10.975], [1.319, 9.118, -9.577], [-4.146, 3.893, -9.901], [-0.039, 6.324, -8.78], [-3.977, 10.15, -8.415], [-0.337, 2.311, -8.828], [-2.83, 6.952, -9.523], [-2.135, 14.392, -8.659], [-1.321, 10.392, -8.217], [2.75, 5.894, -9.621], [0.211, 13.232, -7.271], [-4.299, 8.033, -7.153], [-4.354, 12.47, -7.568], [0.026, -0.005, -7.664], [-0.004, 4.255, -7.336], [-0.124, 8.211, -7.12], [-2.046, 12.537, -6.091], [-6.395, 8.292, -5.912], [2.056, 4.144, -5.956], [2.126, 8.332, -6.026], [-2.043, 4.188, -5.927], [-2.194, 8.265, -5.815], [-2.077, 10.385, -4.323], [-2.077, 14.54, -4.323], [-6.231, 10.385, -4.323], [2.077, 6.231, -4.323], [2.077, 10.385, -4.323], [-2.077, 6.231, -4.323], [0.0, 10.385, -2.726], [-4.154, 6.231, -2.726], [-4.154, 10.385, -2.726], [-4.154, 14.54, -2.726], [0.0, 2.077, -2.726], [0.0, 6.231, -2.726], [0.0, 12.462, -1.363], [-4.154, 8.308, -1.363], [-4.154, 12.462, -1.363], [0.0, 0.0, -1.363], [0.0, 4.154, -1.363], [0.0, 8.308, -1.363], [-2.077, 12.462, 0.0], [-6.231, 8.308, 0.0], [2.077, 4.154, 0.0], [2.077, 8.308, 0.0], [-2.077, 4.154, 0.0], [-2.077, 8.308, 0.0], [-2.077, 10.385, 1.597], [-2.077, 14.54, 1.597], [-6.231, 10.385, 1.597], [2.077, 6.231, 1.597], [2.077, 10.385, 1.597], [-2.077, 6.231, 1.597], [0.0, 10.385, 3.195], [-4.154, 6.231, 3.195], [-4.154, 10.385, 3.195], [-4.154, 14.54, 3.195], [0.0, 2.077, 3.195], [0.0, 6.231, 3.195], [0.0, 12.462, 4.557], [-4.154, 8.308, 4.557], [-4.154, 12.462, 4.557], [0.0, 0.0, 4.557], [0.0, 4.154, 4.557], [0.0, 8.308, 4.557], [-2.088, 12.46, 5.966], [-6.231, 8.233, 5.964], [2.08, 3.937, 5.875], [2.082, 8.246, 5.917], [-2.068, 4.386, 5.869], [-2.073, 8.466, 5.939], [-2.102, 2.214, 7.188], [2.073, 5.999, 7.36], [-2.098, 6.486, 7.586], [-2.135, 14.488, 7.655], [-6.027, 10.224, 7.65], [-2.119, 10.473, 7.72], [-4.331, 14.328, 9.174], [0.172, 10.456, 9.048], [-0.06, 2.191, 8.978], [-4.245, 6.421, 9.32], [-4.075, 10.158, 9.521], [0.121, 6.109, 9.229], [2.174, 8.338, 9.51], [-2.102, 4.322, 9.9], [-6.365, 12.235, 10.462], [-1.146, 13.429, 11.183], [-3.28, 11.786, 11.332], [-4.246, 8.045, 11.881], [-3.746, 14.702, 11.967], [-0.73, 2.023, 11.354], [0.019, 10.364, 11.899], [0.104, 7.302, 11.492], [-3.094, 4.913, 12.471], [-6.929, 9.413, 12.466], [1.641, 5.7, 12.91], [-2.534, 10.141, 13.209], [-5.101, 11.528, 13.834], [-1.407, 7.221, 14.053], [2.53, 8.558, 13.512], [-1.068, 12.777, 14.33], [-0.578, 3.945, 13.551], [-4.125, 7.201, 14.91], [-3.682, 13.896, 14.698], [0.252, 9.59, 14.983], [0.545, 1.802, 14.869], [-6.675, 7.804, 15.917], [2.058, 6.162, 15.863], [-3.13, 9.678, 16.09], [-0.678, 5.242, 16.348], [-0.511, 11.326, 17.061], [-3.417, 5.826, 17.324], [-6.463, 11.268, 17.232], [-0.386, 8.164, 17.416], [-3.141, 12.883, 17.313], [2.502, 10.49, 16.846], [-5.125, 8.66, 19.027], [0.284, 5.315, 19.23], [-2.124, 10.364, 19.571], [-4.766, 15.619, 18.931], [-3.033, 3.446, 19.809], [-2.579, 6.845, 20.946], [-4.928, 12.161, 20.229], [0.712, 8.426, 20.644], [-1.727, 13.928, 20.362], [0.226, 2.069, 20.444]]}}, {"contact_face": "(10-10)", "contact_strains_percent": [3.5, -3.9], "area_angstrom2": 103.5, "formula": "As56Ga24Gd47In24", "electron_barrier_eV": -0.17, "hole_barrier_eV": 0.69, "interface_energy_J_per_m2": -3.34, "rough_electron_barriers_at_the_semiconductors_upper_and_lower_faces_from_the_field_in_its_middle_eV": [-0.01, -0.32], "depth_of_the_deepest_atom_whose_bonding_differs_from_the_bulks_angstrom": 5.9, "k_mesh": [4, 2, 1], "largest_force_eV_per_angstrom": 0.051, "relaxation_settled": true, "thickest_mixed_layer_angstrom": 7.8, "contact_atoms": 47, "contact_atoms_over_3.6_angstrom_from_the_semiconductors": 4, "structure_from_the_learned_potential": {"lattice_angstrom": [[4.154, 4.154, 0.0], [-12.462, 12.462, 0.0], [-3.018, -0.681, 38.591]], "species": ["Gd", "As", "As", "Gd", "Gd", "As", "Gd", "As", "As", "As", "Gd", "Gd", "In", "Gd", "Gd", "As", "As", "Gd", "Gd", "In", "In", "As", "In", "In", "Gd", "As", "Gd", "As", "As", "As", "In", "Ga", "Ga", "Ga", "Ga", "Ga", "Ga", "As", "As", "As", "As", "As", "As", "In", "In", "In", "In", "In", "In", "As", "As", "As", "As", "As", "As", "Ga", "Ga", "Ga", "Ga", "Ga", "Ga", "As", "As", "As", "As", "As", "As", "In", "In", "In", "In", "In", "In", "As", "As", "As", "As", "As", "As", "Ga", "Ga", "Ga", "Ga", "Ga", "Ga", "As", "As", "As", "As", "As", "As", "In", "In", "In", "In", "In", "In", "As", "As", "As", "As", "Gd", "As", "Ga", "Gd", "Ga", "Ga", "Ga", "As", "Gd", "As", "Gd", "Ga", "As", "Gd", "Gd", "Gd", "As", "Gd", "Gd", "Gd", "As", "As", "As", "As", "Gd", "Gd", "Ga", "Gd", "Gd", "Gd", "Gd", "Gd", "Gd", "Gd", "Gd", "Gd", "Gd", "Gd", "Gd", "Gd", "Gd", "Gd", "Gd", "Gd", "Gd", "Gd", "Gd", "Gd", "Gd", "Gd"], "cartesian_positions_angstrom": [[-4.255, 5.157, -16.22], [-2.686, 10.468, -15.797], [-0.527, 6.602, -16.165], [1.836, 5.007, -16.549], [3.796, 4.495, -14.241], [-8.107, 9.588, -14.323], [-2.755, 11.208, -13.133], [-2.629, 4.87, -13.725], [1.123, 3.615, -13.971], [-8.269, 13.899, -14.25], [-6.259, 12.048, -13.376], [0.02, 6.377, -13.138], [-4.761, 8.933, -12.344], [-9.964, 11.484, -13.291], [-0.978, 2.984, -12.108], [-1.949, 8.518, -11.982], [0.603, 0.524, -11.61], [-3.556, 5.977, -11.359], [2.879, 2.365, -11.709], [-4.784, 11.396, -10.741], [-7.801, 11.08, -10.96], [1.104, 7.469, -10.144], [-6.468, 14.045, -10.483], [-0.255, 5.007, -9.991], [-1.686, 8.401, -9.047], [-8.737, 14.469, -8.843], [-6.151, 8.398, -9.301], [-4.007, 6.519, -8.667], [-3.952, 10.34, -8.498], [-8.592, 10.258, -8.585], [0.731, 2.067, -9.061], [-8.523, 8.216, -7.162], [-8.522, 12.455, -7.36], [-3.486, 3.104, -7.49], [-4.144, 8.226, -6.918], [-0.005, -0.023, -7.444], [0.116, 4.75, -7.281], [-6.438, 12.452, -5.927], [-10.492, 12.432, -5.925], [-1.938, 8.328, -5.968], [-6.362, 8.33, -5.885], [2.141, 4.163, -5.999], [-1.863, 4.152, -5.969], [-6.231, 10.385, -4.323], [-10.385, 10.385, -4.323], [-2.077, 6.231, -4.323], [-6.231, 6.231, -4.323], [2.077, 2.077, -4.323], [-2.077, 2.077, -4.323], [-4.154, 10.385, -2.726], [-8.308, 10.385, -2.726], [0.0, 6.231, -2.726], [-4.154, 6.231, -2.726], [-8.308, 14.54, -2.726], [0.0, 2.077, -2.726], [-8.308, 8.308, -1.363], [-8.308, 12.462, -1.363], [-4.154, 4.154, -1.363], [-4.154, 8.308, -1.363], [0.0, 0.0, -1.363], [0.0, 4.154, -1.363], [-6.231, 12.462, 0.0], [-10.385, 12.462, 0.0], [-2.077, 8.308, 0.0], [-6.231, 8.308, 0.0], [2.077, 4.154, 0.0], [-2.077, 4.154, 0.0], [-6.231, 10.385, 1.597], [-10.385, 10.385, 1.597], [-2.077, 6.231, 1.597], [-6.231, 6.231, 1.597], [2.077, 2.077, 1.597], [-2.077, 2.077, 1.597], [-4.154, 10.385, 3.195], [-8.308, 10.385, 3.195], [0.0, 6.231, 3.195], [-4.154, 6.231, 3.195], [-8.308, 14.54, 3.195], [0.0, 2.077, 3.195], [-8.308, 8.308, 4.557], [-8.308, 12.462, 4.557], [-4.154, 4.154, 4.557], [-4.154, 8.308, 4.557], [0.0, 0.0, 4.557], [0.0, 4.154, 4.557], [-6.126, 12.481, 5.993], [-10.365, 12.467, 5.978], [-2.103, 8.27, 5.953], [-6.196, 8.508, 5.817], [2.015, 4.082, 6.04], [-2.145, 3.95, 5.916], [-2.537, 10.599, 7.185], [-5.42, 10.43, 7.488], [-2.23, 6.008, 7.412], [-9.785, 10.41, 7.551], [1.676, 6.115, 7.706], [1.749, 2.004, 7.72], [-7.366, 10.31, 9.191], [-0.473, 2.321, 9.264], [-4.559, 6.349, 9.021], [-0.47, 6.412, 9.44], [-2.569, 8.464, 9.319], [-7.259, 14.844, 9.624], [-9.372, 13.58, 9.864], [-6.128, 8.039, 10.962], [-7.041, 12.433, 10.683], [-3.757, 4.611, 10.706], [-1.014, 4.275, 10.755], [-3.959, 10.011, 11.167], [-9.2, 10.525, 11.279], [2.301, 2.884, 11.54], [0.265, 0.712, 11.513], [-4.409, 6.232, 12.744], [-7.546, 9.297, 13.202], [-5.369, 11.291, 13.262], [-8.443, 13.638, 12.968], [-2.458, 8.469, 13.057], [-10.626, 11.739, 13.411], [-2.634, 3.999, 13.351], [0.945, 4.227, 13.398], [-5.752, 7.776, 14.673], [-0.819, 1.86, 14.085], [-0.669, 6.376, 14.425], [-7.258, 12.832, 15.572], [-3.74, 9.904, 15.302], [-9.084, 10.469, 15.372], [-12.478, 11.669, 15.564], [-3.222, 6.32, 15.154], [-2.422, 1.524, 16.458], [-3.894, 8.057, 17.712], [-6.21, 10.729, 17.238], [-8.796, 13.152, 18.236], [1.056, 2.196, 16.343], [-1.428, 4.831, 16.9], [-7.248, 7.482, 17.467], [-4.944, 4.378, 16.404], [-5.061, 5.339, 19.882], [-6.123, 8.339, 20.461], [-9.467, 9.782, 19.138], [0.175, 0.023, 19.093], [-2.641, 2.777, 19.48], [-4.534, 10.836, 20.217], [-7.64, 11.696, 21.573], [-10.192, 14.238, 21.742], [0.825, 3.634, 19.384], [-1.885, 6.475, 19.796], [-5.78, 7.009, 23.987], [-8.591, 8.592, 22.98], [-11.071, 10.952, 22.187], [-1.096, 1.051, 22.339], [-4.131, 3.118, 22.791]]}, "structure_relaxed_in_r2scan": {"lattice_angstrom": [[4.154, 4.154, 0.0], [-12.462, 12.462, 0.0], [-3.059, -0.599, 38.805]], "species": ["Gd", "As", "As", "Gd", "Gd", "As", "Gd", "As", "As", "As", "Gd", "Gd", "In", "Gd", "Gd", "As", "As", "Gd", "Gd", "In", "In", "As", "In", "In", "Gd", "As", "Gd", "As", "As", "As", "In", "Ga", "Ga", "Ga", "Ga", "Ga", "Ga", "As", "As", "As", "As", "As", "As", "In", "In", "In", "In", "In", "In", "As", "As", "As", "As", "As", "As", "Ga", "Ga", "Ga", "Ga", "Ga", "Ga", "As", "As", "As", "As", "As", "As", "In", "In", "In", "In", "In", "In", "As", "As", "As", "As", "As", "As", "Ga", "Ga", "Ga", "Ga", "Ga", "Ga", "As", "As", "As", "As", "As", "As", "In", "In", "In", "In", "In", "In", "As", "As", "As", "As", "Gd", "As", "Ga", "Gd", "Ga", "Ga", "Ga", "As", "Gd", "As", "Gd", "Ga", "As", "Gd", "Gd", "Gd", "As", "Gd", "Gd", "Gd", "As", "As", "As", "As", "Gd", "Gd", "Ga", "Gd", "Gd", "Gd", "Gd", "Gd", "Gd", "Gd", "Gd", "Gd", "Gd", "Gd", "Gd", "Gd", "Gd", "Gd", "Gd", "Gd", "Gd", "Gd", "Gd", "Gd", "Gd", "Gd"], "cartesian_positions_angstrom": [[-3.944, 5.182, -16.383], [-2.508, 10.298, -15.85], [-0.914, 6.672, -16.686], [1.757, 5.481, -16.333], [4.139, 4.529, -14.487], [-7.888, 9.49, -14.384], [-2.63, 11.149, -13.2], [-2.494, 4.748, -13.719], [1.415, 3.879, -13.851], [-8.1, 13.866, -14.37], [-6.165, 11.901, -13.431], [0.106, 6.432, -12.65], [-4.627, 8.821, -12.328], [-9.777, 11.362, -13.332], [-0.713, 2.89, -12.152], [-1.864, 8.484, -11.832], [0.904, 0.482, -11.722], [-3.432, 5.776, -11.273], [3.152, 2.36, -11.813], [-4.717, 11.304, -10.747], [-7.662, 11.052, -10.95], [1.388, 7.21, -10.1], [-6.394, 13.998, -10.472], [-0.247, 4.886, -9.888], [-1.639, 8.195, -8.92], [-8.692, 14.444, -8.841], [-6.114, 8.338, -9.318], [-3.965, 6.333, -8.548], [-3.886, 10.238, -8.49], [-8.57, 10.205, -8.599], [0.826, 2.013, -9.185], [-8.518, 8.132, -7.175], [-8.494, 12.427, -7.372], [-3.371, 3.47, -7.493], [-4.166, 8.153, -6.869], [0.043, 0.006, -7.51], [0.175, 4.907, -7.266], [-6.425, 12.445, -5.933], [-10.467, 12.432, -5.926], [-1.984, 8.317, -5.906], [-6.386, 8.318, -5.889], [2.194, 4.194, -6.012], [-1.715, 4.165, -5.884], [-6.231, 10.385, -4.323], [-10.385, 10.385, -4.323], [-2.077, 6.231, -4.323], [-6.231, 6.231, -4.323], [2.077, 2.077, -4.323], [-2.077, 2.077, -4.323], [-4.154, 10.385, -2.726], [-8.308, 10.385, -2.726], [0.0, 6.231, -2.726], [-4.154, 6.231, -2.726], [-8.308, 14.54, -2.726], [0.0, 2.077, -2.726], [-8.308, 8.308, -1.363], [-8.308, 12.462, -1.363], [-4.154, 4.154, -1.363], [-4.154, 8.308, -1.363], [0.0, 0.0, -1.363], [0.0, 4.154, -1.363], [-6.231, 12.462, 0.0], [-10.385, 12.462, 0.0], [-2.077, 8.308, 0.0], [-6.231, 8.308, 0.0], [2.077, 4.154, 0.0], [-2.077, 4.154, 0.0], [-6.231, 10.385, 1.597], [-10.385, 10.385, 1.597], [-2.077, 6.231, 1.597], [-6.231, 6.231, 1.597], [2.077, 2.077, 1.597], [-2.077, 2.077, 1.597], [-4.154, 10.385, 3.195], [-8.308, 10.385, 3.195], [0.0, 6.231, 3.195], [-4.154, 6.231, 3.195], [-8.308, 14.54, 3.195], [0.0, 2.077, 3.195], [-8.308, 8.308, 4.557], [-8.308, 12.462, 4.557], [-4.154, 4.154, 4.557], [-4.154, 8.308, 4.557], [0.0, 0.0, 4.557], [0.0, 4.154, 4.557], [-6.139, 12.533, 5.983], [-10.367, 12.474, 5.954], [-2.101, 8.247, 5.948], [-6.2, 8.572, 5.807], [2.025, 4.058, 6.022], [-2.141, 3.901, 5.881], [-2.52, 10.628, 7.133], [-5.395, 10.494, 7.512], [-2.246, 5.936, 7.4], [-9.799, 10.452, 7.599], [1.646, 6.077, 7.704], [1.72, 1.986, 7.723], [-7.402, 10.334, 9.164], [-0.48, 2.351, 9.217], [-4.565, 6.385, 8.96], [-0.48, 6.384, 9.372], [-2.526, 8.459, 9.241], [-7.393, 14.879, 9.597], [-9.478, 13.49, 9.889], [-6.11, 7.933, 11.013], [-7.137, 12.507, 10.667], [-3.843, 4.83, 10.822], [-0.958, 4.303, 10.769], [-4.047, 9.998, 11.062], [-9.248, 10.526, 11.246], [2.204, 2.872, 11.495], [0.179, 0.673, 11.491], [-4.517, 6.232, 12.956], [-7.621, 9.224, 13.19], [-5.479, 11.259, 13.247], [-8.57, 13.674, 13.1], [-2.579, 8.45, 13.026], [-10.677, 11.682, 13.394], [-2.608, 3.943, 13.284], [0.962, 4.066, 13.594], [-5.931, 7.771, 14.852], [-0.843, 1.798, 14.151], [-0.683, 6.317, 14.392], [-7.227, 12.687, 15.488], [-3.844, 9.886, 15.333], [-9.141, 10.407, 15.386], [-12.483, 11.836, 15.636], [-3.184, 6.287, 15.138], [-2.476, 1.726, 16.541], [-3.878, 7.987, 17.764], [-6.086, 10.647, 17.169], [-8.615, 13.09, 18.238], [1.093, 2.4, 16.815], [-1.47, 4.926, 17.054], [-7.098, 7.319, 17.761], [-5.101, 4.41, 16.172], [-4.778, 5.009, 19.496], [-5.887, 7.883, 20.761], [-9.259, 9.716, 19.362], [0.206, 0.002, 19.198], [-2.352, 2.723, 19.751], [-4.769, 10.609, 20.236], [-7.504, 11.718, 21.737], [-9.948, 14.161, 21.758], [0.824, 3.743, 19.94], [-1.777, 6.445, 19.857], [-5.595, 7.018, 24.288], [-8.417, 8.486, 23.03], [-10.972, 10.997, 22.28], [-0.829, 1.309, 22.395], [-3.855, 3.299, 22.975]]}}], "notes_on_the_results": {"notes": ["in cells 1, 2 and 3 the two interfaces together are rich in the semiconductor's anions, as the search could choose among a face's endings and add atoms; a real contact with fewer to draw on could have another barrier", "in cell 2 none of the contact's atoms is clear of the semiconductor's, so the Fermi level is the reacted layer's, which needn't be a metal", "at electron barriers under 0.17 eV the Fermi level is inside r²SCAN's own conduction band, whose electrons may hold the barrier up", "in all of its cells the two crystals have mixed, so the interface isn't abrupt: the barrier there is that of the mixed layer found, and not of the contact's own crystal and face, and the interface energy includes the heat of that reaction, as far as this thin cell and short search let it go", "the search could add or remove atoms at the chemical potentials given, as if from a reservoir, and the interface energy includes what that gained; had the two crystals been their only source, with pure elements left over or the alloy's proportions shifted, the same cells would give −3.36 J/m², or less if those elements reacted in turn", "in cells 1 and 3 the thin contact has sheared, changed its structure or lost its order, as most atoms in its middle have left its crystal's sites, and the interface energy includes what that gained", "along (001) this ordered alloy is a stack of pure planes, and the search tried only three of each face's four endings, so which parent compound's layer meets the contact, and a surplus of up to a plane, may come from that limit or from only a slight preference", "the calculated gap is 0.2 to 0.4 eV narrower than the measured one"]}, "run_times": ["structure search with the learned potential PET-MAD, 3 runs (98 to 151 atoms): 250 to 636 s each on 16 vCPUs (AMD EPYC, Intel Xeon).", "r²SCAN relaxation in our DFT code, 3 runs (98 to 151 atoms): 461 to 4,497 s each on 16 vCPUs (AMD EPYC).", "r²SCAN single point in our DFT code (98 atoms): 315 s on 16 vCPUs (AMD EPYC).", "r²SCAN single point in our DFT code, 2 runs (148 to 151 atoms): 180 to 194 s each on 60 vCPUs (AMD EPYC)."]}